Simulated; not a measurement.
{"formula": "RuAsTe", "space_group": "P2_1/c", "property": "relaxed structure and formation energy", "method": {"name": "r²SCAN", "program": "dft", "known_error": "On compounds other than oxides and halides in our tests, it missed measured formation enthalpies by 0.06 eV per atom and volumes by 1.6% on average. Its competing phases and elements may have used one too. Put on one zero, their energies agreed within 0.13 meV per atom in nine of ten, but about one magnetic run in fifty ended in another state."}, "notes": ["A learned potential took the relaxation's first steps, and DFT finished it. No distortion of lower symmetry was looked for, except any that an order of spins or orbitals brings, so the crystal may be unstable against one.", "The values with spin–orbit coupling rest on a further run, with no atom moved. All the others leave it out.", "The hull is built from a list of measured and predicted phases of these elements, in the same method. Most of those were relaxed by a learned potential and then loosely by DFT, which in a few left the potential's cell as it was.", "In our tests the cohesive energies of 22 transition metals missed by 0.4 eV per atom on average, and a compound carries its elements' errors in proportion.", "Our list of phases has no other structure of this formula, so none was compared."], "caution": "Some of these results are doubtful; see the notes after them.", "values": {"formation_energy_eV_per_atom": -0.475, "energy_above_hull_meV_per_atom": 0, "cohesive_energy_eV_per_atom": 4.29, "band_gap_eV": 1.08, "gap_is_direct": false, "least_direct_gap_eV": 1.37, "density_g_per_cm3": 8.43, "volume_Å3_per_atom": 19.93, "magnetic_order": "none", "formation_energy_with_spin_orbit_eV_per_atom": -0.468, "band_gap_with_spin_orbit_eV": 1.04, "least_direct_gap_with_spin_orbit_eV": 1.33, "dimensions_of_bonding": 3, "is_polar": false, "nearest_neighbours_Å": {"Ru–As": 2.43, "Ru–Te": 2.67}, "neighbours": {"Ru": "3 As (2 at 2.43 and 1 at 2.44 Å), 3 Te (1 at 2.67, 1 at 2.68 and 1 at 2.69 Å) and 1 Ru at 2.97 Å [RuAs₃Te₃ octahedron, angles 81 to 105°]", "As": "3 Ru (2 at 2.43 and 1 at 2.44 Å) and 1 Te at 2.71 Å", "Te": "3 Ru (1 at 2.67, 1 at 2.68 and 1 at 2.69 Å) and 1 As at 2.71 Å"}, "lowest_mixture_of_other_formulas": [{"formula": "RuAs2", "space_group": "Pnnm", "share_of_atoms": 0.5, "formation_energy_eV_per_atom": -0.451, "structure_is_from": "the Materials Project"}, {"formula": "RuTe2", "space_group": "Pnnm", "share_of_atoms": 0.5, "formation_energy_eV_per_atom": -0.398, "structure_is_from": "the Materials Project"}], "energy_above_that_mixture_meV_per_atom": -50}, "measured": ["Measured: density 8.58 g/cm³ (arsenopyrite type, 298 K, X-ray density)."], "structure": {"cell": {"a": 6.396, "b": 6.327, "c": 6.439, "beta": 113.39}, "sites": [["Ru", "4e", 0.215, 0.009, 0.2056], ["As", "4e", 0.1462, 0.1436, 0.8309], ["Te", "4e", 0.344, 0.6247, 0.134]], "relaxed_in": "r²SCAN", "before_relaxation": {"source": "a calculated one from the Materials Project", "space_group": "P2_1/c", "cell": {"a": 6.392, "b": 6.327, "c": 6.441, "beta": 113.3}, "sites": [["Ru", "4e", 0.2151, 0.0089, 0.2052], ["As", "4e", 0.1461, 0.1436, 0.8303], ["Te", "4e", 0.344, 0.6248, 0.1333]]}}, "notes_on_the_results": {"notes": ["Through its 3 As, Ru shares an edge with 1 Ru, and corners with 4 Ru (Ru–As–Ru 128 to 131°). That count leaves out Te.", "The formation energy is relative to hcp Ru, black As (not its usual form) and trigonal Te.", "The relaxed crystal is itself among the listed phases, one from the Materials Project, and the Materials Project or the COD lists a sample in its space group.", "No moments survive from a start with parallel spins.", "The band gap is indirect, from the zone-boundary point k = (0.5, 0, 0) to the zone-boundary point k = (0.5, 0.5, −0.5). The least direct gap lies at a point near k = (0.35, 0.43, −0.55). Here k is in the reciprocal axes of the conventional cell.", "Without spin–orbit coupling, a narrow gap in r²SCAN of a compound of Sb, Te, Hg or Tl can be too wide as well as too narrow."]}, "run_times": {"relaxation_and_ground_state": ["r²SCAN single point, 3 runs (12 atoms): from 9 s (36 k-points) to 21 s (180 k-points) on 4 vCPUs (AMD EPYC), summing to 40 s.", "r²SCAN relaxation (12 atoms, 40 k-points, 8 steps): 23 s on 4 vCPUs (Intel Xeon 6975P-C).", "r²SCAN single point with band energies (12 atoms, 40 k-points, bands at 111 k-points): 10 s on 16 vCPUs (AMD EPYC).", "r²SCAN single point with band energies, 2 runs (12 atoms, 40 k-points): 10 s (bands at 15 k-points) and 13 s (bands at 55 k-points) on 4 vCPUs (AMD EPYC).", "r²SCAN+SOC single point with band energies (12 atoms, 36 k-points, bands at 13 k-points): 14 s on 16 vCPUs (AMD EPYC).", "Together these used 12 vCPU-minutes."]}}